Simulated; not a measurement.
{"formula": "La3RhAg", "space_group": "Cmcm", "property": "orbital make-up of the electronic states", "method": {"name": "r²SCAN, with Löwdin's projections of the states", "program": "our DFT code", "known_error": "In our tests on 61 crystals, our DFT code and VASP agreed within 0.05 eV on a centre and 1 point on a share nine times in ten, but another choice of orbitals often changes a share by 10 to 60% of itself, and typically moves a centre by 0.1 eV, or by 0.3 for an early metal's d and 0.7 for a metal's p."}, "notes": ["Our DFT code projects the states on free atoms' orbitals, made orthogonal by Löwdin's method, and our own script averages over energy, so counts and shares are approximate.", "A shell's centre is the mean energy of the middle 80% of its filled states, over all its element's atoms, and its marks are the means around their 10% and 90% points. Its count includes its share of the bonds, so a formally empty shell has one too.", "Energies are from the Fermi level, and states are counted down to −12 eV, or −17 for La 5d. A shell may have gaps between its marks, so its centre is a mean and needn't be a level. Weight in a distant band can pull a mark far out, and the centre too.", "Densities of states are of both spins, and are converged to about 5%, except beside narrow peaks and in dips. Those at the Fermi level are averaged over about 0.1 eV, so beside a steep edge they take in its tail.", "The rest of the states lies in shells that aren't named, such as most elements' outer s, or in no orbital, as between the atoms. Most metals' empty p shells aren't projected on, so their neighbours' counts and shares take in part of that weight.", "The d shell of La is wide enough to take in part of the neighbours' states, so its weight in the filled states and at the Fermi level can be too high.", "The f shell of La is empty in the free atom, so its count is mixed in from other states, and its weight in the filled states and at the Fermi level depends much on the projection."], "caution": "The crystal's structure or ground state is in some doubt; see the notes after the results.", "values": {"filled_shells": {"La 5d": {"electrons_per_atom": 2.2, "centre_eV": -1.65, "lower_mark_eV": -3.7, "upper_mark_eV": -0.2}, "La 4f": {"electrons_per_atom": 0.2, "centre_eV": -1.82, "lower_mark_eV": -3.6, "upper_mark_eV": -0.2}, "Rh 4d": {"electrons_per_atom": 8.2, "centre_eV": -2.85, "lower_mark_eV": -3.4, "upper_mark_eV": -2.2}, "Ag 4d": {"electrons_per_atom": 9.7, "centre_eV": -5.0, "lower_mark_eV": -5.1, "upper_mark_eV": -4.9}}, "states_at_the_fermi_level_per_eV_per_atom": 1.11, "mean_states_per_eV_per_atom_in_ranges_from_the_fermi_level": {"−1.5 to 0 eV": 0.69, "−0.3 to 0 eV": 0.88, "0 to 0.3 eV": 0.94, "0 to 1.5 eV": 1.24}, "shares_at_the_fermi_level_percent": {"La 5d": 72, "La 4f": 7, "Rh 4d": 4, "Ag 4d": 1, "the rest": 16}, "states_at_the_fermi_level_per_eV_per_atom_of_its_element": {"La 5d": 1.33, "La 4f": 0.12, "Rh 4d": 0.22, "Ag 4d": 0.076}}, "structure": {"cell": {"a": 4.808, "b": 11.615, "c": 10.481}, "sites": [["La", "4c", 0, 0.0663, 0.25], ["La", "8f", 0, 0.3516, 0.04], ["Rh", "4a", 0, 0, 0], ["Ag", "4c", 0, 0.7726, 0.25]], "relaxed_in": "r²SCAN", "starting_structure": "a calculated one from the Alexandria database"}, "ground_state": {"method": "r²SCAN", "program": "our DFT code", "energy_above_hull_meV_per_atom": 32, "magnetic_order": "none"}, "notes_on_the_results": {"notes": ["Within 1.5 eV of the Fermi level the density of states, per eV and atom and averaged over about 0.1 eV, is highest (1.89) at the upper end of that range. Within 1.5 eV of the Fermi level it is lowest (0.32) at −1.30 eV.", "The remaining notes are on the crystal's structure and ground state.", "Another structure of this formula, one built by analogy with a form of La₃RhSn, in space group Pnma, lies 25 meV per atom below the crystal."]}, "run_times": {"this_property": ["Our DFT code, r²SCAN single point with density of states (10 atoms, 256 k-points, 1,575-point k-mesh for the density of states): 51 s on 16 vCPUs (AMD EPYC)."]}}